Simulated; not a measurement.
{"formula": "Cs2FeCl4", "space_group": "I4/mmm", "property": "magnetic ground state among collinear orders", "method": {"name": "r²SCAN+U+rVV10 (U = 2.5 eV on Fe)", "program": "dft", "known_error": "On oxides and halides with a U in our tests, it told rightly whether a magnet has a net moment or is an antiferromagnet in 158 of 184, missed measured ordered moments by 0.3 μB on average, and gave an order to 10 of 11 that really have none. Its competing phases and elements may have used any of our builds. Put on one zero, their energies agreed within 0.13 meV per atom in nine of ten, but about one magnetic run in fifty ended in another state."}, "notes": ["The moments are spins alone, and a site's is that within a sphere whose radius is about 0.4 of its atom's shortest bond.", "A label such as Cl2 counts that element's sites, in the structure's order.", "In our tests on five chlorides and bromides, the gap in r²SCAN with a U was up to 1.5 eV too narrow."], "caution": "Some of these results are doubtful; see the notes after them.", "values": {"magnetic_order": "antiferromagnetic", "kind_of_order_is_decided_in_this_method": true, "net_moment_μB_per_formula_unit": 0.0, "site_moments_μB": {"Fe": [3.59, -3.59], "Cl2": [0.03, -0.03]}, "list_of_orders": [{"order": "the ground state's order (spins opposed in all of the Fe–Fe pairs at 5.09 Å and half at 9.02 Å)", "energy_meV_per_magnetic_atom": -37}, {"order": "spins opposed in half of the Fe–Fe pairs at 5.09 Å and half at 9.02 Å", "energy_meV_per_magnetic_atom": -19.6}, {"order": "spins opposed in none of the Fe–Fe pairs at 5.09 Å and all at 9.02 Å", "energy_meV_per_magnetic_atom": 0.0}, {"order": "parallel spins", "energy_meV_per_magnetic_atom": 0}]}, "structure": {"cell": {"a": 5.09, "c": 16.547}, "sites": [["Cs", "4e", 0, 0, 0.3577], ["Fe", "2a", 0, 0, 0], ["Cl", "4c", 0, 0.5, 0], ["Cl", "4e", 0, 0, 0.1478]], "relaxed_in": "r²SCAN+U+rVV10 (U = 2.5 eV on Fe)", "starting_structure": "a calculated one from the Alexandria database"}, "ground_state": {"method": "r²SCAN+U+rVV10", "program": "dft", "energy_above_hull_meV_per_atom": 4}, "notes_on_the_results": {"notes": ["By their coarse meshes of k-points, the list's energies can be several meV off.", "An estimate puts this formula's other structure higher. It rests on a stored DFT result in the DFT code's r²SCAN+U, shifted by a fit to the scale of the DFT code's r²SCAN+U+rVV10. Only the shift depends on a structure that a learned potential relaxed.", "Spins are opposed in all of the Fe–Fe pairs at 5.09 Å and in none at 7.20 Å. The spins form alternating (110) layers, 3.6 Å apart. The pairs that Cl bridges at over 140° are Fe–Cl–Fe at 5.09 Å (180°), all opposed.", "This is the lowest state found from six collinear starts. The list's distances and energies, per Fe, are from rougher runs with fewer k-points, on the structure relaxed from parallel spins. With the full k-points, and relaxed only where that promised a gain, this state lies 37 meV per Fe below parallel spins. Relaxing this order promised next to no gain, so its structure is the one to which the parallel start relaxed. The list leaves out the state without moments, which lies at +2414.", "The electrons with a U may settle in several states, and this is the lowest that a search found in this cell."]}}